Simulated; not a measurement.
{"formula": "TcOCl2", "space_group": "C2/m", "property": "plasma frequency and Fermi velocity", "method": {"name": "r²SCAN+rVV10", "program": "The DFT code and BoltzTraP2 26.3.1", "known_error": "In our tests on 28 metals, its plasma frequencies missed the measured ones by 13% in the median and were mostly too high, most of all in the magnets Fe and FeSn, at 1.7 and 2.6 times the measured."}, "notes": ["BoltzTraP2 interpolated the bands from 3002 irreducible k-points. The sums over the Fermi surface are at 300 K, without spin–orbit coupling. The plasma frequency is Drude's, unscreened. All electrons are taken to have one mean free path λ, which isn't calculated. Correlations that make electrons heavier are left out.", "These are the figures of the magnetic order that is given, and can change much with that order.", "The remaining notes are on the crystal's structure and ground state.", "Without a U, r²SCAN+rVV10 can turn an insulating oxide or halide with moments into a metal.", "r²SCAN+rVV10 can give a metal moments that are too large, or that the real one lacks, and can choose the wrong order."], "caution": "Some of these results are doubtful; see the notes after them.", "values": {"plasma_frequency_eV": 3.62, "rms_fermi_velocity_1e5_m_per_s": 4.98, "resistivity_times_mean_free_path_1e-16_ohm_m2": 19.5, "lowest_plasma_frequency_eV": 0.19, "highest_plasma_frequency_eV": 6.24, "resistivity_times_mean_free_path_along_best_axis_1e-16_ohm_m2": 6.59, "resistivity_times_mean_free_path_along_worst_axis_1e-16_ohm_m2": null}, "structure": {"cell": {"a": 12.46, "b": 3.688, "c": 6.714, "beta": 105.84}, "sites": [["Tc", "4i", 0.0004, 0, 0.2659], ["O", "4i", 0.4995, 0, 0.7342], ["Cl", "4i", 0.1372, 0, 0.0685], ["Cl", "4i", 0.1511, 0, 0.5777]], "relaxed_in": "r²SCAN+rVV10", "starting_structure": "a calculated one from the Open Quantum Materials Database"}, "ground_state": {"method": "r²SCAN+rVV10", "program": "dft", "energy_above_hull_meV_per_atom": 68, "magnetic_order": "antiferromagnetic"}, "notes_on_the_results": {"notes": ["The plasma frequency is 6.24 eV along b, 0.64 along c and 0.19 normal to the bc plane, with a root mean square of 3.62. On their own k-mesh, these sums have 0.38 states per eV and atom at the Fermi level.", "The resistivity times λ is 6.59 × 10⁻¹⁶ Ω m² along b, 497 along c and 3400 normal to the bc plane, with a harmonic mean of 19.5. A product of over 999 isn't given as a value, since it is only rough, and the k-mesh's noise can make it far too low.", "A plasma frequency under 0.2 eV may be mostly the k-mesh's noise.", "Its free electrons move almost only along one direction. Such a metal often opens a gap by a Peierls distortion, which needs a larger cell or less symmetry than the relaxation allows."]}, "run_times": {"this_property": ["r²SCAN+rVV10 single point with band energies, 12 runs (16 atoms, 324 k-points, spin-polarised): from 38 s (bands at 505 k-points) to 1.9 min (bands at 600 k-points) on 16 vCPUs, summing to 15 min.", "BoltzTraP2, band interpolation and Boltzmann transport, 4 runs (16 atoms, 10 bands): from 4 s (141 irreducible k-points) to 39 s (3,002 irreducible k-points) on 4 vCPUs (Intel Xeon), summing to 55 s.", "Together these used 4.1 vCPU-hours."]}}